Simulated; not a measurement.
{"formula": "Ni3SnSb5", "space_group": "P2/m", "property": "relaxed structure and formation energy", "method": {"name": "r²SCAN", "program": "dft", "known_error": "On compounds other than oxides and halides in our tests, it missed measured formation enthalpies by 0.06 eV per atom and volumes by 1.6% on average. Its competing phases and elements may have used any of our builds. Put on one zero, their energies agreed within 0.13 meV per atom in nine of ten, but about one magnetic run in fifty ended in another state."}, "notes": ["A learned potential took the relaxation's first steps, and DFT finished it. No distortion of lower symmetry was looked for, except any that an order of spins or orbitals brings, so the crystal may be unstable against one.", "The values with spin–orbit coupling rest on a further run, with no atom moved. All the others leave it out.", "The hull is built from a list of measured and predicted phases of these elements, in the same method. Most of those were relaxed by a learned potential and then loosely by DFT, which in a few left the potential's cell as it was.", "In our tests the cohesive energies of 22 transition metals missed by 0.4 eV per atom on average, and a compound carries its elements' errors in proportion.", "The states at the Fermi level are averaged over about 0.1 eV.", "A label such as Ni1 counts that element's sites, in the structure's order.", "The formation energy is relative to ferromagnetic fcc Ni, grey Sn and rhombohedral Sb.", "Our list of phases has no other structure of this formula, so none was compared.", "r²SCAN puts grey tin, the reference for Sn, about 0.1 eV per atom too far below white tin, the metal (against the real difference in Mehl et al., arXiv:2010.07168). So a metal's formation energy can be about 0.1 eV too high for each Sn atom, as our fit to measured intermetallics also finds, with a wide scatter. That changes its energy above the hull only where elemental Sn is a competing phase."], "structure": {"cell": {"a": 6.36, "b": 3.83, "c": 15.54, "beta": 90.45}, "sites": [["Ni", "1a", 0, 0, 0], ["Ni", "1h", 0.5, 0.5, 0.5], ["Ni", "2m", 0.0056, 0, 0.6644], ["Ni", "2n", 0.4965, 0.5, 0.8362], ["Sn", "2m", 0.353, 0, 0.2603], ["Sb", "2m", 0.3574, 0, 0.928], ["Sb", "2m", 0.3615, 0, 0.5931], ["Sb", "2n", 0.14, 0.5, 0.0963], ["Sb", "2n", 0.1404, 0.5, 0.4267], ["Sb", "2n", 0.1441, 0.5, 0.7587]], "relaxed_in": "r²SCAN", "before_relaxation": {"source": "a calculated one from the Alexandria database", "space_group": "P2/m", "cell": {"a": 6.413, "b": 3.864, "c": 15.628, "beta": 90.59}, "sites": [["Ni", "1a", 0, 0, 0], ["Ni", "1h", 0.5, 0.5, 0.5], ["Ni", "2m", 0.006, 0, 0.6643], ["Ni", "2n", 0.4956, 0.5, 0.8365], ["Sn", "2m", 0.3516, 0, 0.2598], ["Sb", "2m", 0.3553, 0, 0.9278], ["Sb", "2m", 0.36, 0, 0.5921], ["Sb", "2n", 0.1407, 0.5, 0.0959], ["Sb", "2n", 0.1409, 0.5, 0.4269], ["Sb", "2n", 0.1438, 0.5, 0.7588]]}}, "values": {"formation_energy_eV_per_atom": -0.183, "energy_above_hull_meV_per_atom": 5, "cohesive_energy_eV_per_atom": 3.51, "band_gap_eV": 0.0, "states_at_fermi_level_per_eV_per_atom": 0.36, "unenhanced_sommerfeld_coefficient_mJ_per_K2_per_mol_of_atoms": 0.85, "density_g_per_cm3": 7.93, "volume_Å3_per_atom": 21.03, "magnetic_order": "none", "formation_energy_with_spin_orbit_eV_per_atom": -0.18, "band_gap_with_spin_orbit_eV": 0.0, "states_at_fermi_level_with_spin_orbit_per_eV_per_atom": 0.36, "dimensions_of_bonding": 3, "is_polar": false, "nearest_neighbours_Å": {"Ni–Sb": 2.53, "Ni–Sn": 2.57}, "neighbours": {"Ni1 and Ni2": "6 Sb at 2.54 to 2.58 Å [octahedron, angles 83 to 97°]", "Ni3": "5 Sb (1 at 2.53, 2 at 2.55 and 2 at 2.56 Å) and 1 Sn at 2.57 Å", "Ni4": "4 Sb (1 at 2.53, 1 at 2.54 and 2 at 2.55 Å) and 2 Sn at 2.62 Å", "Sn": "3 Ni (1 at 2.57 and 2 at 2.62 Å) and 1 Sb at 2.90 Å", "Sb1, Sb3, Sb4 and Sb5": "3 Ni at 2.53 to 2.58 Å and 1 Sb at 2.87 to 2.91 Å", "Sb2": "3 Ni (1 at 2.53 and 2 at 2.56 Å) and 1 Sn at 2.90 Å"}, "shortest_distances_of_other_pairs_Å": {"Ni–Ni": 3.83, "Sn–Sn": 3.83}, "lowest_mixture_of_other_formulas": [{"formula": "NiSb2", "space_group": "Pnnm", "share_of_atoms": 0.778, "formation_energy_eV_per_atom": -0.193, "structure_is_from": "the Materials Project"}, {"formula": "Ni2SnSb", "space_group": "Pmmn", "share_of_atoms": 0.148, "formation_energy_eV_per_atom": -0.254, "structure_is_by_analogy": true}, {"formula": "Sn", "share_of_atoms": 0.074}], "energy_above_that_mixture_meV_per_atom": 5}, "notes_on_the_results": {"notes": ["The relaxed crystal is itself among the listed phases, one from Alexandria.", "No lower state came from starting with parallel spins."]}, "run_times": {"relaxation_and_ground_state": ["The learned potential PET-OMat, first guess at the structure, which DFT may not use (18 atoms): 13 s on 4 vCPUs (AMD EPYC).", "r²SCAN single point (18 atoms, 24 k-points, spin-polarised): 39 s on 4 vCPUs (Intel Xeon).", "r²SCAN single point, 4 runs (18 atoms): from 10 s (96 k-points, light settings) to 43 s (224 k-points) on 16 vCPUs (Intel Xeon), summing to 1.8 min.", "r²SCAN relaxation (18 atoms, 100 k-points, 7 steps): 52 s on 16 vCPUs (Intel Xeon).", "r²SCAN single point with band energies (18 atoms, 120 k-points, bands at 190 k-points): 66 s on 16 vCPUs (Intel Xeon).", "r²SCAN single point with density of states (18 atoms, 70 k-points, 560-point k-mesh for the density of states): 43 s on 16 vCPUs (Intel Xeon).", "r²SCAN+SOC single point with density of states (18 atoms, 70 k-points, 560-point k-mesh for the density of states): 4.3 min on 16 vCPUs (Intel Xeon).", "Together these used 2.4 vCPU-hours."]}}